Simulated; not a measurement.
{"formula": "Gd(OH)3", "space_group": "P6_3/m", "property": "magnetocrystalline anisotropy and orbital moments", "method": {"name": "r²SCAN with spin–orbit coupling, in the projected form, by second variation, and then self-consistently", "program": "dft", "known_error": "On insulators of Gd and Eu in our tests, the results that passed our checks missed the measured anisotropy by up to 0.4 meV for each such atom. r²SCAN has no unique form for spins that can tilt. On 60 random magnets with small cells, in the DFT code but with older PAW data and coarser k-meshes, the spin–orbit part in its multicollinear form, which we trust less, differed from the projected form's by a median of 21%, and had the other sign for 6."}, "notes": ["These values belong to the calculated collinear order, which may well not be the real one, and another order would have others.", "A half-filled f shell has next to no orbital moment, so its own anisotropy is small. In our tests on gadolinium and on compounds of it and of europium, the results that passed our checks missed the measured anisotropy by up to 0.4 meV for each such atom in insulators, in r²SCAN, and by up to 1.8 in metals, in PBEsol.", "The anisotropy is for 0 K, and includes the dipolar energy. We haven't tested the orbital moments against measurements.", "The remaining notes are on the crystal's structure and ground state.", "The gap in r²SCAN is typically 20 to 30% too narrow, by our tests.", "r²SCAN can choose the wrong magnetic order, or give one to a crystal that really has none."], "caution": "Some of these results are doubtful; see the notes after them.", "values": {"anisotropy_constant_MJ_per_m3": -0.59, "anisotropy_energy_meV_per_magnetic_atom": -0.23, "easy_plane_at_right_angles_to": "c", "direction_is_clear_of_the_known_error": false, "orbital_moments_μB": {"spins along c": {"Gd": 0.013}, "spins along a": {"Gd": 0.013}}}, "structure": {"cell": {"a": 6.339, "c": 3.609}, "sites": [["Gd", "2c", "1/3", "2/3", 0.25], ["O", "6h", 0.3943, 0.311, 0.25], ["H", "6h", 0.276, 0.1399, 0.25]], "relaxed_in": "r²SCAN", "starting_structure": "a measured one from the Crystallography Open Database"}, "ground_state": {"method": "r²SCAN", "program": "dft", "energy_above_hull_meV_per_atom": 0, "magnetic_order": "antiferromagnetic"}, "notes_on_the_results": {"notes": ["In the calculated order, spins are opposed in all of the Gd–Gd pairs at 3.61 Å and in half at 4.08 Å. The real crystal's pattern can be another.", "Spin–orbit coupling is added to the collinear state by second variation, and then self-consistently. In r²SCAN the spin moments within atomic spheres are Gd ±6.91 μB. Without spin–orbit coupling, and on a rough k-mesh, the gap is about 4.3 eV. With the coupling, the narrowest in the self-consistent runs is 4.31 eV.", "The spins come out lying in the plane at right angles to c. Along c they cost 0.232 meV per magnetic atom more, so K = −0.59 MJ/m³. K is less than semilocal functionals can miss by for half-filled f shells, so which direction is easier isn't settled.", "In meV per magnetic atom, the energy along a less that along c is made of −0.060 from spin–orbit coupling in second variation, +0.001 from making it self-consistent and −0.173 from the dipolar fields between the atoms (without a sample's shape). Half the change in each element's spin–orbit energy is Gd −0.038, O −0.010, H +0.000. That splits what two elements cause together equally between them, and would add up to the first part if second order were exact.", "Orbital moments are means over a site's atoms, projected on orthogonalised (Löwdin) atomic orbitals, in second variation, and positive where parallel to the atom's spin.", "The dipolar part is summed over the spin density of the run without spin–orbit coupling. It leaves out each atom's field on itself, taking an atom to be all the points that lie nearest to it. With touching spheres as the atoms, it would be −0.174 meV per magnetic atom, in place of −0.173.", "In its projected form, r²SCAN sees the spin density only along the direction that is being tested, so a tilt of the spins away from that direction has no exchange field.", "The finest k-mesh has 512 points, with a smearing of 0.05 eV. The directions are compared by their free energies at that smearing. The PAW data and the cutoff, of 594 eV, are the defaults of the DFT code."]}, "run_times": {"this_property": ["r²SCAN single point (28 atoms, 4×4×4 k-mesh, spin-polarised): 14 s on 16 vCPUs (Intel Xeon).", "NumPy and SciPy, dipolar sum over the spin density: 12 s on 16 vCPUs (Intel Xeon).", "r²SCAN single point with force-theorem magnetic anisotropy, continued from the converged state (28 atoms, 4×4×4 k-mesh, 8×8×8 k-mesh for the non-self-consistent bands, spin-polarised): 2.5 min on 16 vCPUs (Intel Xeon).", "r²SCAN+SOC single point, 2 runs (28 atoms, 8×8×8 k-mesh, non-collinear): 5.4 to 9.3 min each on 16 vCPUs (Intel Xeon).", "Together these used 4.7 vCPU-hours."]}}